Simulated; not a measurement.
{"formula": "Na3GdBr6", "space_group": "P2_1/c", "property": "magnetic ground state among collinear orders", "method": {"name": "r²SCAN+rVV10", "program": "dft", "known_error": "On compounds whose moments are Gd's in our tests, it told rightly whether a magnet has a net moment or is an antiferromagnet in 74 of 88, and gave a net moment to 14 of the 68 antiferromagnets. Its competing phases and elements may have used one too. Put on one zero, their energies agreed within 0.13 meV per atom in nine of ten, but about one magnetic run in fifty ended in another state."}, "notes": ["The moments are spins alone, and a site's is that within a sphere whose radius is about 0.4 of its atom's shortest bond.", "The gap of a halide in r²SCAN+rVV10 is typically 25 to 35% too narrow, by our tests."], "caution": "Some of these results are doubtful; see the notes after them.", "structure": {"cell": {"a": 7.068, "b": 7.68, "c": 12.685, "beta": 122.8}, "sites": [["Na", "2a", 0, 0, 0], ["Na", "4e", 0.2037, 0.0966, 0.7426], ["Gd", "2d", 0.5, 0, 0.5], ["Br", "4e", 0.1029, 0.1793, 0.4282], ["Br", "4e", 0.2555, 0.6862, 0.4219], ["Br", "4e", 0.4072, 0.0593, 0.2558]], "relaxed_in": "r²SCAN+rVV10", "starting_structure": "a calculated one from the Materials Project"}, "values": {"magnetic_order": "ferromagnetic", "kind_of_order_is_decided_in_this_method": false, "net_moment_μB_per_formula_unit": 7.0, "magnetisation_T": 0.28, "site_moments_μB": {"Gd": 6.97}}, "ground_state": {"method": "r²SCAN+rVV10", "program": "dft", "energy_above_hull_meV_per_atom": 19}, "notes_on_the_results": {"notes": ["The magnetic order is undecided, since the lowest states are too close to rank with confidence. One of them has opposed spins and no net moment, and the values are for another. The spins lie 7.1 Å or more apart and hardly couple, so they would be paramagnetic at all but the lowest temperatures.", "This is the lowest state found from six collinear starts. The gap depends on the order: in r²SCAN+rVV10 and on the same k-points, another state, with opposed spins and no net moment, has a gap that is 0.05 eV wider."]}}